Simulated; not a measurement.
{"formula": "C10H16N2O8Pd", "space_group": "P1", "property": "band gap", "method": {"name": "HSE06, without phonons or spin–orbit coupling, but for the values that name the coupling", "program": "dft", "known_error": "In our tests on crystals of molecules or rare-gas atoms, HSE06's gap was 2 to 4.6 eV narrower than our G₀W₀'s and 3.8 narrower than one measured band gap, though 0.3 above one edge of absorption."}, "notes": ["If this gap lies between the filled and the empty d levels of Pd, excitations within that shell can absorb light far below it.", "HSE06's band edges were sought on its k-mesh, at points where the ground state's bands lie at or near their edges, and where its own levels pointed to a narrower gap. So a place that symmetry doesn't fix is usually taken from those bands, and is only rough.", "Coordinates of k are in the reciprocal axes of the conventional cell."], "values": {"band_gap_eV": 4.57, "gap_type": "indirect, but nearly direct", "valence_top_at": "zone-boundary point k = (0, 0.5, 0)", "conduction_bottom_at": "near k = (0.37, −0.43, 0.29)", "least_direct_gap_eV": 4.6, "least_direct_gap_at": "zone-boundary point k = (0, 0.5, 0)", "band_gap_with_spin_orbit_eV": 4.52}, "structure": {"cell": {"a": 4.812, "b": 5.112, "c": 13.15, "alpha": 92.73, "beta": 100.62, "gamma": 104.94}, "sites": [["N", "1a", 0.0037, 0.0105, 0.0021], ["N", "1a", 0.1488, 0.4151, 0.8167], ["H", "1a", -0.0354, 0.2576, 0.7871], ["H", "1a", 0.0959, 0.8152, 0.1345], ["H", "1a", 0.1813, 0.1771, 0.0286], ["H", "1a", 0.2655, 0.8567, 0.5621], ["H", "1a", 0.2997, 0.3356, 0.8607], ["H", "1a", 0.3075, 0.4067, 0.3458], ["H", "1a", 0.4212, 0.4268, 0.7059], ["H", "1a", 0.5506, 0.1717, 0.4612], ["H", "1a", 0.5843, 0.0716, 0.12], ["H", "1a", 0.6195, 0.7242, 0.2502], ["H", "1a", 0.8379, 0.0829, 0.9636], ["H", "1a", 0.8821, 0.647, 0.6682], ["H", "1a", 0.9488, 0.2504, 0.1748], ["H", "1a", 0.8954, 0.3237, 0.6208], ["H", "1a", 0.9692, 0.9249, 0.3107], ["H", "1a", 0.9146, 0.6909, 0.4923], ["Pd", "1a", 0.0722, 0.7137, 0.9074], ["C", "1a", 0.0238, 0.5358, 0.6401], ["C", "1a", 0.1065, 0.656, 0.5426], ["C", "1a", 0.2393, 0.487, 0.4805], ["C", "1a", 0.278, 0.5414, 0.7305], ["C", "1a", 0.4579, 0.8318, 0.7684], ["C", "1a", 0.6173, 0.0923, 0.3263], ["C", "1a", 0.68, 0.603, 0.044], ["C", "1a", 0.76, 0.934, 0.264], ["C", "1a", 0.794, 0.0475, 0.1606], ["C", "1a", 0.9053, 0.8702, 0.0908], ["O", "1a", 0.2041, 0.5234, 0.3808], ["O", "1a", 0.3737, 0.3292, 0.5192], ["O", "1a", 0.4005, 0.9434, 0.8501], ["O", "1a", 0.458, 0.2285, 0.2858], ["O", "1a", 0.462, 0.5069, 0.0805], ["O", "1a", 0.6429, 0.9561, 0.7217], ["O", "1a", 0.6694, 0.07, 0.4268], ["O", "1a", 0.7362, 0.4856, 0.9635]], "relaxed_in": "r²SCAN+rVV10", "starting_structure": "a measured one from the Crystallography Open Database"}, "ground_state": {"method": "r²SCAN+rVV10", "program": "dft", "energy_above_hull_meV_per_atom": 139, "band_gap_eV": 3.01, "magnetic_order": "none"}, "notes_on_the_results": {"notes": ["The gap with spin–orbit coupling is HSE06's, less the 0.05 eV that the coupling takes from the gap in r²SCAN on this structure."]}, "run_times": {"this_property": ["HSE06 single point with band energies (37 atoms, 24 k-points, bands at 5 k-points): 66 s on 16 vCPUs (Intel Xeon).", "r²SCAN single point, 2 runs (37 atoms): 4 s (36 k-points) and 27 s (160 k-points) on 16 vCPUs.", "r²SCAN single point with band energies, 2 runs (37 atoms, 36 k-points): 14 s (bands at 46 k-points) and 23 s (bands at 159 k-points) on 16 vCPUs (AMD EPYC).", "r²SCAN+SOC single point with band energies (37 atoms, 36 k-points, with a search for the band edges over many further k-points): 67 s on 16 vCPUs (AMD EPYC).", "Together these used 54 vCPU-minutes.", "Of these, the runs added for a study of the band edges with spin–orbit coupling (methods run: r²SCAN, r²SCAN+SOC) used 36 vCPU-minutes.", "A calculation may also rest on runs that weren't added for it."]}}